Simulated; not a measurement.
{"formula": "Na2CeUCl8", "space_group": "P2/m", "property": "refractive index and optical absorption", "method": {"name": "r²SCAN+U by independent particles, moved to HSE06's gap, without excitons, local fields, phonons or spin–orbit coupling", "program": "dft", "known_error": "In our test on PbTe, whose gap spin–orbit coupling nearly closes, this method falsely made it a solar cell of 28% efficiency."}, "notes": ["Spin–orbit coupling, which is left out, splits a partly filled f shell, and may change the gap and this spectrum markedly.", "The onsets share the error of HSE06's gap. We have no test on such magnets, and in our tests on four magnetic dioxides of actinides HSE06 missed the measured gap by 0.3 eV on average.", "Coordinates of k are in the reciprocal axes of the conventional cell.", "The remaining notes are on the crystal's structure and ground state.", "The ground state's moments on uranium are the spins alone, without the orbital moments that spin–orbit coupling brings. The real moments on uranium, and their order, may be quite different, or they may vanish.", "In our tests on UO₂, CeO₂ and CeF₃, the gap in r²SCAN+U was about 1 to 3 eV too narrow (against the measured gaps in Chen and Kaltsoyannis, J. Phys. Chem. C 126, 11426, 2022; Lukens et al., Chemical Science, 2023; and Itoh et al., Journal of Luminescence, 2009).", "With spin–orbit coupling a gap in r²SCAN+U is usually too narrow, so it needn't be nearer the real one than the gap without.", "r²SCAN+U can choose the wrong magnetic order, or give one to a crystal that really has none."], "caution": "Some of these results are doubtful; see the notes after them.", "structure": {"cell": {"a": 6.378, "b": 8.593, "c": 6.534, "beta": 92.03}, "sites": [["Na", "2i", 0, 0.2513, 0], ["Ce", "1g", 0.5, 0, 0.5], ["U", "1h", 0.5, 0.5, 0.5], ["Cl", "2m", 0.2264, 0, 0.1733], ["Cl", "2n", 0.2285, 0.5, 0.1692], ["Cl", "4o", 0.276, 0.2507, 0.665]], "relaxed_in": "r²SCAN+U (U = 1 eV on Ce and 1 eV on uranium)", "starting_structure": "a calculated one from the Alexandria database"}, "values": {"refractive_index_at_long_wavelengths": 1.67, "electronic_permittivity": 2.79, "refractive_index_at_589_nm": 1.71, "refractive_index_at_589_nm_by_polarisation": {"at 39° from a": 1.66, "at 41° from c": 1.71, "along b": 1.74}, "birefringence_at_long_wavelengths": 0.063, "birefringence_at_589_nm": 0.09, "abbe_number": null, "onset_of_direct_absorption_at_1_per_μm_eV": 2.52, "onset_above_band_gap_eV": 0.0, "onset_of_direct_absorption_at_10_per_μm_eV": 4.93, "direct_absorption_at_589_nm_per_μm": 0, "efficiency_of_an_ideal_solar_cell_0.5_μm_thick_by_direct_absorption_percent": 3.4}, "ground_state": {"method": "r²SCAN+U", "program": "dft", "energy_above_hull_meV_per_atom": 66, "magnetic_order": "ferromagnetic", "kind_of_order_is_decided_in_this_method": false}, "notes_on_the_results": {"notes": ["Spin–orbit coupling takes much of r²SCAN+U's gap, so this spectrum, which lacks it, may be far from the real one.", "Every transition is moved up by 1.58 eV, which makes the least direct gap 2.52 eV, as in HSE06. That is also its band gap.", "The transition across r²SCAN+U's least direct gap, at the zone-boundary point k = (0, 0.5, 0), is forbidden or nearly so: its Kane energy 2|p|²/m is under 0.01 eV. No transition at that point up to 3.0 eV higher has a mean Kane energy of 1 eV.", "Some polarisation reaches 1 per μm at 2.52 eV, but from 2.62 to 3.29 eV none does, and only at 4.28 eV do they all. The first polarisation lies along b and the last at 30° from a, 90° apart. In between, the strongest absorption falls back to 0.00 per μm, at 2.93 eV.", "Up to 10 eV, the mean ε₂, smoothed by 0.1 eV, has 5 peaks, of which the lowest in energy and the most prominent are 0.24 at 3.7 eV, 0.54 at 4.9 eV, 0.54 at 6.8 eV and 2.9 at 8.1 eV.", "The mean index rises by 0.0446 from 656 to 486 nm, for an Abbe number of 15.8, which doesn't count, since the crystal absorbs at or near those wavelengths.", "Sunlight (AM1.5G) offers 6.0 mA/cm² above the band gap of 2.52 eV, of which a film 500 nm thick on a mirror, with no reflection at its front, absorbs 1.7. With only the radiative loss of a perfect absorber with that gap, a film's efficiency would be 3.4%. That is as uncertain as the absorption near the edge.", "The shift exceeds the gap that it corrects, so the strength of the absorption near the edge is uncertain. Where that absorption is strong, the index is uncertain too, even at long wavelengths. In a magnet one shift for all transitions is crude, and those within an ion's own shell, which colour many such crystals, are missing. With uranium, spin–orbit coupling could lower the edge by anything from almost nothing to about 1.2 eV, and no value from this spectrum is corrected for that. If p, d or f levels of uranium form a band edge, spin–orbit coupling mixes them, which can brighten a weak or forbidden transition, though not one that parity forbids, and can shrink the spread between polarisations. r²SCAN+U misplaces the f levels of Ce and uranium, so the transitions from or to them are unreliable.", "A weaker band lies below the main absorption, and the onset at 1 per μm may be either's.", "The remaining notes are on the crystal's structure and ground state.", "The magnetic order is undecided, since the lowest states are too close to rank with confidence.", "The magnetic order is in doubt, since the runs that ranked the orders may have filled the orbitals differently."]}, "run_times": {"this_property": ["HSE06 single point with band energies, 2 runs (12 atoms, 24 k-points, bands at 6 k-points, spin-polarised): 3.0 to 4.2 min each on 16 vCPUs.", "PBEsol+U single point, 2 runs (12 atoms, 8 k-points, spin-polarised): 12 to 61 s each on 4 vCPUs (Intel Xeon).", "PBEsol+U search for the lowest filling of the orbitals (12 atoms, 8 k-points, spin-polarised, light settings): 7.0 min on 4 vCPUs (Intel Xeon).", "r²SCAN+U single point with independent-particle optics, 2 runs (12 atoms, 108 k-points, spin-polarised): 77 s (1 k-point for the optics, 44 empty bands) and 12 min (87 empty bands, k·p interpolation between the k-points) on 16 vCPUs.", "Together these used 6.1 vCPU-hours."]}}